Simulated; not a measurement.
{"formula": "K3Tl3PbO8", "space_group": "R-3m", "property": "electric field gradients and quadrupole couplings", "method": {"name": "r²SCAN", "program": "dft", "known_error": "In our tests on 74 crystals, 83 quadrupole couplings of various elements lay typically 10% from the measured ones, and within 25% four times in five, though small ones can be far off."}, "notes": ["The gradients are for atoms at rest. Vzz is the tensor's principal value of largest size. A coupling is the size of eQVzz/h, for the isotope's tabulated quadrupole moment Q (Stone, IAEA, INDC(NDS)-0833, 2021). A site's number counts its element's sites in the structure's order.", "Spin–orbit coupling is left out, which can move the gradients at and beside Tl and Pb. In our tests it moved some heavy elements' by next to nothing, and Bi's in Bi₂Se₃ by over half.", "We haven't compared a gradient at Tl and Pb with measurement, so the known error doesn't cover it.", "The remaining notes are on the crystal's structure and ground state.", "The gap in r²SCAN is typically 20 to 30% too narrow, by our tests."], "caution": "Some of these results are doubtful; see the notes after them.", "values": {"sites": {"K": {"Vzz_1e21_V_per_m2": -3.52, "asymmetry": 0.56, "Vzz_axis": "along c", "isotope": "39K", "quadrupole_coupling_size_MHz": 5.14, "highest_NQR_line_MHz": 2.7}, "Tl": {"Vzz_1e21_V_per_m2": 14.8, "asymmetry": 0.03}, "Pb": {"Vzz_1e21_V_per_m2": 11.6, "asymmetry": 0.0}, "O1": {"Vzz_1e21_V_per_m2": -3.05, "asymmetry": 0.0, "isotope": "17O", "quadrupole_coupling_size_MHz": 1.89, "highest_NQR_line_MHz": 0.566}, "O2": {"Vzz_1e21_V_per_m2": -4.18, "asymmetry": 0.95, "isotope": "17O", "quadrupole_coupling_size_MHz": 2.58, "highest_NQR_line_MHz": 0.689}}}, "structure": {"cell": {"a": 6.807, "c": 18.736}, "sites": [["K", "9d", 0.5, 0, 0.5], ["Tl", "9e", 0.5, 0, 0], ["Pb", "3a", 0, 0, 0], ["O", "6c", 0, 0, 0.2703], ["O", "18h", 0.1591, 0.8409, 0.0621]], "relaxed_in": "r²SCAN", "starting_structure": "a calculated one from the Alexandria database"}, "ground_state": {"method": "r²SCAN", "program": "dft", "energy_above_hull_meV_per_atom": 0, "magnetic_order": "none"}, "notes_on_the_results": {"notes": ["Where the asymmetry is near 1, Vzz's sign and axis say little."]}, "run_times": {"this_property": ["r²SCAN single point with electric field gradients (15 atoms, 196 k-points): 9 s on 4 vCPUs (AMD EPYC)."]}}